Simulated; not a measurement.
{"title": "Diffusion of Pt through ZrC, by C vacancies", "series": ["Guests in ZrC, on the C site", "Pt in conducting carbides, on a non-metal's site"], "method": "Plane-wave PAW DFT in our DFT code, in a neutral periodic cell of the ideal crystal, of fixed size, at 0 K, with no zero-point energy or spin–orbit coupling. The learned potentials PET-MAD-S 1.6 and PET-OMat-S 1.0 proposed starting structures, and give none of the values. r²SCAN relaxed them with quicker settings: a 2×2×2 k-mesh, a smearing of 0.2 eV, coarser grids, larger cores for a host's late metals, and plane waves that fade out around 390 eV. r²SCAN's energies are single points at those structures, on a 5×5×5 mesh (interpolated from a coarser one) with that cutoff at 570 eV and a search for lower electronic and magnetic states, and are extrapolated from a smearing of 0.1 eV to none. PBEsol, RPBE and optB86b-vdW gave single points on the coarse mesh, with spin only where r²SCAN has moments and with those structures stretched to each one's own lattice, and take r²SCAN's correction for the mesh.", "search": "As the barrier was high, each potential led a search of its own. In the one that is kept, the potential found 12 forms and tried 115 paths between them. Over both, r²SCAN made 23 relaxations, screened the saddles that could matter by single points, and made 5 climbing-image elastic bands, from bent starts. No saddle's vibrations were calculated. The search allows one vacancy, within 6.0 Å of the guest, and at most one host atom on a wrong site, so it leaves out clusters of vacancies. This is diffusion through the perfect lattice, while in a real film grain boundaries are often much faster.", "definitions": "The migration barrier is the highest saddle of the lowest path found on which the guest can travel without end, over the defect's lowest form. The pair has to travel as a whole, so the vacancy must also get round the guest, or leave it and come back. A binding energy is positive where the two attract. The activation energies are the highest saddle over the lone guest on its site, with and without the cost of making the vacancy, and hold at low temperature while few guests are paired. But where a vacancy costs less than the binding energy, most guests on these sites are paired in equilibrium, so the one with equilibrium vacancies counts from the pair, and equals the migration barrier. Clusters aren't allowed for. A guest that prefers another sort of site has to pay that difference too. A removed host atom goes to a reservoir at either of two limits. Each is where the host meets that pure element (hexagonal close-packed Zr; diamond) or, if that comes first, where the other element's vacancies cost nothing. Each method has its own limits, which are named as in r²SCAN. These are outer bounds, which ignore antisites, the host's other compounds and any that the guest would form. A relaxation volume is by how much the defect would swell a free crystal, and directions are on the conventional cell's three axes.", "known_errors": "Against measurements, the main method's activation energies with equilibrium vacancies, taken at a pure element's chemical potential or midway between the two and not at these records' narrower limits, were 51% off on average (2.25 eV, and at worst 101% too high, for Mo in MoSi₂) for 10 cases in TiC, ZrC, NbC, NiAl, MoSi₂, TiSi₂, CoSi₂ and TiN, and 9 were too high. That misses our mark for the values. The other functionals erred alike. The cell's size and the search's limits explain a part. The rest, which wasn't tested, is probably that real samples are off stoichiometry, and diffuse by clusters of defects or along boundaries. So diffusion in a real film may be many decades faster. The barrier wasn't checked apart from the other terms. In tests, a final mesh 1.6 times as dense moved 9 barriers by 0.01 eV on average (0.4% of their size, and 0.03 eV at most), and 21 vacancies' formation energies by 0.03 eV on average (1.4% of their size, and 0.13 eV at most). Cells of twice the size moved 14 barriers by 0.09 eV on average (3.0% of their size, and 0.39 eV at most), and 12 vacancies' formation energies by 0.07 eV on average (2.3% of their size, and 0.29 eV at most). VASP in our DFT code's place moved 7 barriers by 0.01 eV on average (0.3% of their size, and 0.02 eV at most), and 4 vacancies' formation energies by 0.01 eV on average (0.3% of their size, and 0.02 eV at most). The search can miss a lower path or form. Of 53 routes that a test searched again, twice as hard and with other potentials, 4 ended with a saddle or a resting form over 0.1 eV lower, and 2 with one that much higher, by up to 23% of the barrier. Binding energies are less sure in proportion. The denser mesh moved 7 of them by 0.03 eV on average (9% of their size, and 0.06 eV at most), and the larger cells moved 10 by 0.04 eV (10%, and 0.14 eV at most).", "host": {"name": "ZrC", "structure": "rock salt", "space_group": "Fm-3m (225)", "r²SCAN lattice constants, Å": [4.712, 4.712, 4.712], "r²SCAN bulk modulus, GPa": 230, "supercell": "128 sites, at least 13.33 Å from their images", "formation energy, eV per atom": {"r²SCAN": -1.06, "PBEsol": -0.93, "RPBE": -0.92, "optB86b-vdW": -0.99}, "r²SCAN mean Bader charges, e": {"Zr": 2.0, "C": -2.0}, "r²SCAN chemical potentials, in eV from the pure elements'": {"Zr-rich (where C vacancies cost nothing)": {"Zr": -0.98, "C": -1.14}, "C-rich": {"Zr": -2.13, "C": 0.0}}}, "values": {"migration barrier, eV": {"r²SCAN": 3.49, "PBEsol": 3.37, "RPBE": 3.17, "optB86b-vdW": 3.48}, "vacancy's formation energy, eV": {"against pure C": {"r²SCAN": 1.14, "PBEsol": 0.97, "RPBE": 0.88, "optB86b-vdW": 1.19}, "Zr-rich (where C vacancies cost nothing)": {"r²SCAN": 0.0, "PBEsol": 0.0, "RPBE": 0.0, "optB86b-vdW": 0.0}, "C-rich": {"r²SCAN": 1.14, "PBEsol": 0.97, "RPBE": 0.88, "optB86b-vdW": 1.19}}, "activation energy with equilibrium vacancies, eV": {"Zr-rich (where C vacancies cost nothing)": {"r²SCAN": 3.49, "PBEsol": 3.37, "RPBE": 3.17, "optB86b-vdW": 3.48}, "C-rich": {"r²SCAN": 4.43, "PBEsol": 4.08, "RPBE": 3.81, "optB86b-vdW": 4.43}}, "binding energy of the lowest pair, eV": {"r²SCAN": 0.21, "PBEsol": 0.26, "RPBE": 0.23, "optB86b-vdW": 0.24}, "activation energy at a fixed concentration of vacancies, eV": {"r²SCAN": 3.28, "PBEsol": 3.11, "RPBE": 2.93, "optB86b-vdW": 3.24}, "r²SCAN binding energy of a pair 5.77 Å apart, eV": 0.11, "the path's highest hop that moves the guest": {"in which": "the guest moves 3.08 Å", "its top over the lowest pair, eV": {"r²SCAN": 1.83, "PBEsol": 1.82, "RPBE": 1.7, "optB86b-vdW": 1.92}}, "directions": "That barrier is for travel in all three dimensions.", "agreement": "r²SCAN, PBEsol, RPBE and optB86b-vdW put the migration barrier from 3.17 to 3.49 eV, a spread of 9% of r²SCAN's value."}, "rates": {"about": "Each is log₁₀ of a rate in s⁻¹, as ν exp(−E/kT) with that functional's energy. ν is 11 THz, the frequency in a sine-shaped well of the limiting hop's r²SCAN height, length and mass. That leaves out the entropy and the number of equivalent hops, which can add two or more decades, and an error of 0.1 eV is 0.75 decades at 400 °C.", "one pair's passages over the highest saddle": {"100 °C": {"r²SCAN": -34.1, "PBEsol": -32.4, "RPBE": -29.7, "optB86b-vdW": -33.9}, "400 °C": {"r²SCAN": -13.1, "PBEsol": -12.2, "RPBE": -10.7, "optB86b-vdW": -13.0}, "800 °C": {"r²SCAN": -3.3, "PBEsol": -2.8, "RPBE": -1.8, "optB86b-vdW": -3.3}}}, "the lowest form, in r²SCAN": {"form": "The guest is on a site of C, 0.13 Å from its centre. Empty site: C (3.2 Å from the guest).", "guest's nearest atoms' distances, Å": {"Zr": [2.52, 2.52, 2.56, 2.57, 2.62, 2.62]}, "guest's moment, μB": 0.0, "relaxation volume, Å³": 17.6, "atoms around the guest (x y z from it, Å)": "Zr -0.01 2.51 -0.22; Zr -0.01 -0.22 2.51; Zr 2.56 -0.09 -0.09; Zr -2.56 -0.09 -0.09; Zr -0.01 -0.09 -2.62; Zr -0.01 -2.62 -0.09; C 2.35 2.28 -0.08; C 2.35 -0.08 2.28; C -2.36 2.29 -0.08; C -2.36 -0.08 2.29; C -0.01 2.31 -2.44; C -0.01 -2.44 2.31; C 2.36 -0.09 -2.45; C -2.37 -0.09 -2.45; C 2.36 -2.45 -0.09; C -2.37 -2.45 -0.08; C 0.00 -2.46 -2.45"}, "the highest saddle, in r²SCAN": {"on a hop in which": "an atom of C moves 3.32 Å", "that atom's nearest atoms' distances, Å": {"Zr": [2.1, 2.11, 2.56, 2.57], "Pt": [2.13], "C": [2.63]}, "guest's nearest atoms' distances, Å": {"C": [2.13], "Zr": [2.55, 2.55, 2.56, 2.58, 2.59, 2.64]}, "guest's Bader charge, e": -1.29, "guest's Bader volume, Å³": 20.6, "guest's moment, μB": 0.0, "relaxation volume, Å³": 24.9, "atoms around the guest (x y z from it, Å)": "C -1.05 1.54 1.04; Zr -0.02 -0.27 2.53; Zr -2.54 -0.27 0.01; Zr 0.25 2.53 -0.27; Zr 2.57 -0.15 -0.05; Zr 0.04 -0.15 -2.58; Zr 0.02 -2.64 -0.04; C 2.36 -0.13 2.32; C 2.44 2.24 -0.03; C -2.33 -0.12 -2.36; C 0.02 2.24 -2.46; C 2.40 -0.14 -2.41; C -2.42 -0.24 2.41; C 0.02 -2.50 2.35; C -2.36 -2.50 -0.03; C 2.41 -2.53 -0.04"}, "path": {"about": "Energies here are r²SCAN's with the quicker settings, over form A, which is the lowest with the final ones. These hops can be repeated without end, and each round advances the guest by 1.67 Å along [1 0 1] on average.", "forms": {"A": {"energy, eV": 0.0, "form": "The guest is on a site of C, 0.13 Å from its centre. Empty site: C (3.2 Å from the guest)."}}, "hops": [{"from": "A", "to": "A", "in which": "an atom of C moves 3.32 Å", "top, eV": 3.42}, {"from": "A", "to": "A", "in which": "the guest moves 3.08 Å", "top, eV": 1.77}]}, "run_times": ["r²SCAN relaxation of the perfect supercell, in our DFT code (128 atoms): 56 s on 16 vCPUs (AMD EPYC).", "r²SCAN single points at the full cutoff, on the fine mesh with a search for lower electronic states, and on the coarse mesh, in our DFT code, 7 runs (127 to 128 atoms): 32 to 52 s each on one H100.", "single points in PBEsol, RPBE, optB86b-vdW, in our DFT code, 4 runs (127 to 128 atoms): 10 to 47 s each on one H100.", "relaxations of a reference crystal or molecule in each functional, in our DFT code, 8 runs (1 to 8 atoms): 8 to 30 s each on 8 vCPUs (AMD EPYC, AMD EPYC 9755, Intel Xeon, Intel Xeon 6975P-C).", "a search for forms and paths with the learned potential PET-OMat-S 1.0, which only proposes structures (127 atoms): 550 s on 8 vCPUs (AMD EPYC).", "a stretch of the search for the lowest path, which is many r²SCAN relaxations and elastic bands, in our DFT code, 2 runs (127 atoms): 67 to 151 s each on one H100.", "a search for forms and paths with the learned potential PET-MAD-S 1.6, which only proposes structures (127 atoms): 1,967 s on 8 vCPUs (AMD EPYC).", "a search for single sites' forms with the learned potential PET-OMat-S 1.0, which only proposes structures, 2 runs (127 to 128 atoms): 77 to 507 s each on 4 vCPUs (AMD EPYC).", "r²SCAN relaxations of one site, in our DFT code, 2 runs (127 to 128 atoms): 49 to 90 s each on 8 vCPUs (AMD EPYC, AMD EPYC 9755)."]}